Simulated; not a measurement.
{"formula": "Y5Pd2Sb", "space_group": "I4/mcm", "property": "orbital make-up of the electronic states", "method": {"name": "r²SCAN, with Löwdin's projections of the states", "program": "our DFT code", "known_error": "In our tests on 61 crystals, our DFT code and VASP agreed within 0.05 eV on a centre and 1 point on a share nine times in ten, but another choice of orbitals often changes a share by 10 to 60% of itself, and typically moves a centre by 0.1 eV, or by 0.3 for an early metal's d and 0.7 for a metal's p."}, "notes": ["Our DFT code projects the states on free atoms' orbitals, made orthogonal by Löwdin's method, and our own script averages over energy, so counts and shares are approximate.", "A shell's centre is the mean energy of the middle 80% of its filled states, over all its element's atoms, and its marks are the means around their 10% and 90% points. Its count includes its share of the bonds, so a formally empty shell has one too.", "Energies are from the Fermi level, and states are counted down to −12 eV, or −17 for Y 4d, Sb 5s and Sb 5p. A shell may have gaps between its marks, so its centre is a mean and needn't be a level. Weight in a distant band can pull a mark far out, and the centre too.", "Densities of states are of both spins, and are converged to about 5%, except beside narrow peaks and in dips. Those at the Fermi level are averaged over about 0.1 eV, so beside a steep edge they take in its tail.", "The rest of the states lies in shells that aren't named, such as most elements' outer s, or in no orbital, as between the atoms. Most metals' empty p shells aren't projected on, so their neighbours' counts and shares take in part of that weight.", "The d shell of Y is wide enough to take in part of the neighbours' states, so its weight in the filled states and at the Fermi level can be too high.", "These states are calculated without spin–orbit coupling, which would split Sb 5p."], "values": {"filled_shells": {"Y 4d": {"electrons_per_atom": 2.0, "centre_eV": -1.85, "lower_mark_eV": -4.2, "upper_mark_eV": -0.2}, "Pd 4d": {"electrons_per_atom": 9.2, "centre_eV": -3.58, "lower_mark_eV": -4.2, "upper_mark_eV": -2.8}, "Sb 5s": {"electrons_per_atom": 1.5, "centre_eV": -9.91, "lower_mark_eV": -10.0, "upper_mark_eV": -8.5}, "Sb 5p": {"electrons_per_atom": 3.9, "centre_eV": -3.2, "lower_mark_eV": -4.4, "upper_mark_eV": -1.7}}, "states_at_the_fermi_level_per_eV_per_atom": 0.63, "mean_states_per_eV_per_atom_in_ranges_from_the_fermi_level": {"−1.5 to 0 eV": 0.65, "−0.3 to 0 eV": 0.72, "0 to 0.3 eV": 0.78, "0 to 1.5 eV": 1.12}, "shares_at_the_fermi_level_percent": {"Y 4d": 78, "Pd 4d": 4, "Sb 5p": 2, "the rest": 16}, "states_at_the_fermi_level_per_eV_per_atom_of_its_element": {"Y 4d": 0.78, "Pd 4d": 0.11, "Sb 5s": 0.018, "Sb 5p": 0.092}}, "structure": {"cell": {"a": 7.767, "c": 13.651}, "sites": [["Y", "4c", 0, 0, 0], ["Y", "16l", 0.1558, 0.6558, 0.1425], ["Pd", "8h", 0.3635, 0.8635, 0], ["Sb", "4a", 0, 0, 0.25]], "relaxed_in": "r²SCAN", "starting_structure": "a calculated one from the Materials Project"}, "ground_state": {"method": "r²SCAN", "program": "our DFT code", "energy_above_hull_meV_per_atom": 4, "magnetic_order": "none"}, "notes_on_the_results": {"notes": ["Within 1.5 eV of the Fermi level the density of states, per eV and atom and averaged over about 0.1 eV, is highest (1.41) at +0.50 eV. Within 1.5 eV of the Fermi level it is lowest (0.16) at the lower end of that range."]}, "run_times": {"this_property": ["Our DFT code, r²SCAN single point with density of states (16 atoms, 6×6×6 k-mesh, 10×10×10 k-mesh for the density of states): 42 s on 16 vCPUs (AMD EPYC)."]}}